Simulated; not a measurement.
{"material": "amorphous Si₀.₅Zr₀.₅O₁.₄₅N₀.₃₆ on InAs", "family": "amorphous insulators on silicon, germanium and other cubic channels", "design": {"channel": "InAs", "host": "Zr", "guest": "Si", "share": 0.5, "nitrogen": 0.2}, "what": "one periodic stack of amorphous Si₀.₅Zr₀.₅O₁.₄₅N₀.₃₆ and InAs(001), with two interfaces", "formula": "In48Zr30As40N24O96Si30", "method": "A stack is periodic, with two abrupt interfaces on InAs(001), and has no native oxide, interlayer, hydrogen or fixed charge. Both of the channel's faces end in In. The insulator has just enough extra anions to take the electrons of the faces' cut bonds. The insulator was melted and quenched between the faces by the learned potential PET-MAD, with every mass set to 25 u, under restraints that keep the channel whole, its back bonds free of anions, the anions apart and the film unpolarised. Then r²SCAN relaxed it for up to about eight steps at one k-point, with the channel's inner planes held, and lined up the two sides by the potentials at their atoms. The insulator's edges are medians over 6 cells of the glass alone, which PET-MAD quenched and r²SCAN relaxed. They are from PBE0 with 1/ε∞ of exact exchange, in one snapshot of PET-MAD's zero-point and 300 K vibrations. The channel's edges are HSE06's at r²SCAN's lattice, with the valence edge raised as spin–orbit coupling raises r²SCAN's. The code is our DFT code, but for the channel's lattice and spin–orbit shift and the glass's ε∞, which are VASP's.", "check_against_measurements": {"summary": "This method failed its check, against internal photoemission from one group on 12 channels and photoemission from seven groups on silicon. Between channels, a change in the insulator's conduction edge over the channel's valence edge was 0.68 eV off (root mean square), where 0.5 was allowed and predicting no change gives 0.70. A change of insulator was 0.69 eV off for electrons, against 0.64, and 0.87 for holes, against 0.92. Without silica, both were about twice as far off as predicting no change. Against internal photoemission, the conduction edges of insulators other than silica lay 0.5 eV too low on silicon, on average, and 0.5 eV too high on germanium. Barriers for holes were 0.7 eV too high on average, and Al₂O₃'s and HfO₂'s on silicon 0.9 to 2.3 eV too high. Nine of the alloy channels weren't compared, SiGe among them. The channel's gap, which the barrier for electrons subtracts, is unchecked, as are the density, the permittivity and the bonds.", "properties": {}}, "caveats": ["The potential feels no long-range field, and it sets where the ions near the interface end up, and so the interface's dipole. Melting eight pairs again in r²SCAN moved their mean barriers by up to 0.7 eV, and the standard errors leave that out.", "A stack has a gap if r²SCAN gives it over 0.3 eV at its one k-point. The others are averaged in, and the mean is unsound if they are the majority.", "By our own rule, a cell is partly crystallised if its cations' strongest Bragg peak is over half a perfect crystal's. Glassy ones have 0.15 to 0.4 of it, and some lie between.", "The hybrid's gaps of these glasses can miss those of real films by about 2 eV either way. Silica's is 9.9 eV against a measured 8.9 (Afanas'ev and Stesmans, 2000)."], "this_stack": {"electron_barrier_ev": 4.035, "hole_barrier_ev": 1.482, "r2scan_gap_at_one_k_point_ev": 0.786}, "mean_of_all_stacks": {"electron_barrier_ev": 3.682, "hole_barrier_ev": 1.838, "percent_with_a_gap": 80.0}, "partly_crystallised": false, "strongest_bragg_peak_of_the_cations": 0.156, "mean_atom_of_the_channel_faces": {"bonds_to_insulator_anions": 2.0, "bonds_to_insulator_cations": 0.062, "bonds_along_the_face": 0.0, "share_with_under_four_bonds": 0.125}, "largest_force_left_ev_angstrom": 0.084, "quench_ps": 13.8, "structure_from_learned_potential": {"lattice_angstrom": [[12.219, 0.0, 0.0], [0.0, 12.219, 0.0], [0.0, 0.0, 33.977]], "sites_fractional": [["In", 0.0128, 0.0208, 0.457], ["In", 0.2228, 0.2661, 0.4339], ["In", 0.9758, 0.503, 0.4635], ["In", 0.2305, 0.7255, 0.4562], ["In", 0.5038, 0.0465, 0.4533], ["In", 0.7756, 0.245, 0.4457], ["In", 0.4688, 0.4928, 0.4428], ["In", 0.6934, 0.7212, 0.4419], ["As", 0.0912, 0.3965, 0.3981], ["As", 0.3678, 0.1347, 0.4022], ["As", 0.1202, 0.8714, 0.4114], ["As", 0.3591, 0.6327, 0.4019], ["As", 0.6224, 0.3686, 0.4087], ["As", 0.8806, 0.1089, 0.401], ["As", 0.6034, 0.8883, 0.4081], ["As", 0.8649, 0.6239, 0.4101], ["In", 0.996, 0.2453, 0.3576], ["In", 0.2443, 0.9925, 0.361], ["In", 0.9977, 0.7511, 0.3619], ["In", 0.2423, 0.4962, 0.3582], ["In", 0.5006, 0.2514, 0.3584], ["In", 0.7439, 0.9929, 0.3596], ["In", 0.4959, 0.751, 0.3591], ["In", 0.7472, 0.4963, 0.3608], ["As", 0.125, 0.125, 0.3147], ["As", 0.375, 0.375, 0.3147], ["As", 0.125, 0.625, 0.3147], ["As", 0.375, 0.875, 0.3147], ["As", 0.625, 0.125, 0.3147], ["As", 0.875, 0.375, 0.3147], ["As", 0.625, 0.625, 0.3147], ["As", 0.875, 0.875, 0.3147], ["In", 0.0, 0.0, 0.2697], ["In", 0.25, 0.25, 0.2697], ["In", 0.0, 0.5, 0.2697], ["In", 0.25, 0.75, 0.2697], ["In", 0.5, 0.0, 0.2697], ["In", 0.75, 0.25, 0.2697], ["In", 0.5, 0.5, 0.2697], ["In", 0.75, 0.75, 0.2697], ["As", 0.125, 0.375, 0.2248], ["As", 0.375, 0.125, 0.2248], ["As", 0.125, 0.875, 0.2248], ["As", 0.375, 0.625, 0.2248], ["As", 0.625, 0.375, 0.2248], ["As", 0.875, 0.125, 0.2248], ["As", 0.625, 0.875, 0.2248], ["As", 0.875, 0.625, 0.2248], ["In", 0.0, 0.25, 0.1798], ["In", 0.25, 0.0, 0.1798], ["In", 0.0, 0.75, 0.1798], ["In", 0.25, 0.5, 0.1798], ["In", 0.5, 0.25, 0.1798], ["In", 0.75, 0.0, 0.1798], ["In", 0.5, 0.75, 0.1798], ["In", 0.75, 0.5, 0.1798], ["As", 0.125, 0.125, 0.1349], ["As", 0.375, 0.375, 0.1349], ["As", 0.125, 0.625, 0.1349], ["As", 0.375, 0.875, 0.1349], ["As", 0.625, 0.125, 0.1349], ["As", 0.875, 0.375, 0.1349], ["As", 0.625, 0.625, 0.1349], ["As", 0.875, 0.875, 0.1349], ["In", 0.0021, 0.0019, 0.092], ["In", 0.2431, 0.2595, 0.0876], ["In", 0.0122, 0.4906, 0.0905], ["In", 0.2543, 0.753, 0.0889], ["In", 0.4922, 0.0048, 0.0897], ["In", 0.7534, 0.2477, 0.0928], ["In", 0.4972, 0.5019, 0.0893], ["In", 0.7499, 0.7488, 0.0905], ["As", 0.1354, 0.397, 0.0339], ["As", 0.3642, 0.1298, 0.0427], ["As", 0.1302, 0.8895, 0.0464], ["As", 0.3951, 0.6459, 0.0433], ["As", 0.6349, 0.3736, 0.0502], ["As", 0.8881, 0.1404, 0.0467], ["As", 0.6229, 0.8804, 0.0461], ["As", 0.8911, 0.6236, 0.0509], ["In", 0.0046, 0.2578, 0.9949], ["In", 0.2191, 0.0332, 0.9952], ["In", 0.9996, 0.7594, 0.0069], ["In", 0.2552, 0.5695, 0.9924], ["In", 0.505, 0.2555, 0.0069], ["In", 0.7913, 0.9741, 0.0162], ["In", 0.5586, 0.7355, 0.9932], ["In", 0.761, 0.5046, 0.009], ["Si", 0.4912, 0.605, 0.6956], ["Si", 0.5294, 0.8256, 0.6455], ["N", 0.2003, 0.8391, 0.8119], ["O", 0.0919, 0.0355, 0.5989], ["O", 0.5026, 0.0077, 0.7201], ["O", 0.9854, 0.8691, 0.5701], ["O", 0.1019, 0.4382, 0.8918], ["Zr", 0.7398, 0.0995, 0.5254], ["O", 0.7704, 0.6835, 0.668], ["Zr", 0.8764, 0.9766, 0.7398], ["Si", 0.6982, 0.3916, 0.8096], ["N", 0.3838, 0.7521, 0.7894], ["O", 0.2397, 0.255, 0.8018], ["Zr", 0.7575, 0.5506, 0.7016], ["O", 0.08, 0.1845, 0.4628], ["O", 0.1503, 0.5628, 0.4654], ["N", 0.1859, 0.5063, 0.745], ["Si", 0.3846, 0.8818, 0.9276], ["Si", 0.4495, 0.6444, 0.9194], ["N", 0.8874, 0.8753, 0.9824], ["Zr", 0.3028, 0.7288, 0.8422], ["O", 0.5023, 0.3623, 0.9116], ["Zr", 0.2405, 0.516, 0.8869], ["Zr", 0.9893, 0.0558, 0.5552], ["O", 0.833, 0.8582, 0.7032], ["O", 0.4299, 0.1026, 0.5619], ["Si", 0.826, 0.3526, 0.9201], ["O", 0.4695, 0.6143, 0.5379], ["O", 0.138, 0.0713, 0.797], ["N", 0.8165, 0.72, 0.8165], ["O", 0.6015, 0.5305, 0.6866], ["O", 0.0997, 0.1323, 0.9656], ["O", 0.5264, 0.965, 0.7983], ["Si", 0.7199, 0.6357, 0.7989], ["Si", 0.5061, 0.712, 0.7731], ["Zr", 0.3237, 0.1539, 0.6032], ["Zr", 0.3132, 0.6452, 0.5558], ["Si", 0.7603, 0.9878, 0.6024], ["Si", 0.7634, 0.815, 0.6659], ["O", 0.3011, 0.1612, 0.7245], ["O", 0.2865, 0.9565, 0.5615], ["O", 0.8406, 0.9416, 0.7991], ["O", 0.9613, 0.845, 0.8459], ["Zr", 0.826, 0.9882, 0.8603], ["O", 0.2803, 0.5078, 0.6116], ["O", 0.5918, 0.2046, 0.6974], ["Zr", 0.3369, 0.9941, 0.6902], ["Zr", 0.9121, 0.2503, 0.7068], ["Zr", 0.0701, 0.2155, 0.8132], ["N", 0.5558, 0.5593, 0.9312], ["O", 0.119, 0.3689, 0.4945], ["O", 0.6739, 0.5265, 0.5289], ["O", 0.8703, 0.4204, 0.7176], ["Si", 0.5926, 0.2939, 0.8865], ["O", 0.69, 0.9789, 0.7441], ["O", 0.5609, 0.8085, 0.7467], ["N", 0.6998, 0.6483, 0.9805], ["O", 0.462, 0.3548, 0.6906], ["N", 0.8364, 0.0893, 0.5815], ["N", 0.5134, 0.1769, 0.8788], ["O", 0.3222, 0.7032, 0.6129], ["O", 0.3246, 0.0665, 0.8406], ["O", 0.9247, 0.6799, 0.6041], ["O", 0.3943, 0.4129, 0.7725], ["Si", 0.0011, 0.4498, 0.8591], ["Si", 0.4673, 0.1211, 0.9234], ["O", 0.5957, 0.6789, 0.8063], ["Si", 0.0233, 0.2708, 0.4951], ["O", 0.3115, 0.8569, 0.887], ["Si", 0.2734, 0.8196, 0.7689], ["O", 0.7241, 0.1378, 0.8048], ["O", 0.4435, 0.1989, 0.6377], ["N", 0.4692, 0.1869, 0.7868], ["O", 0.1446, 0.19, 0.8692], ["O", 0.8002, 0.849, 0.9008], ["O", 0.8954, 0.3909, 0.8807], ["O", 0.8575, 0.2704, 0.6536], ["Si", 0.8416, 0.1948, 0.8104], ["O", 0.7299, 0.5162, 0.8196], ["N", 0.773, 0.4563, 0.948], ["Zr", 0.1549, 0.8069, 0.925], ["O", 0.9858, 0.7871, 0.9222], ["Si", 0.2005, 0.3977, 0.6103], ["Zr", 0.0154, 0.5776, 0.5725], ["Si", 0.8916, 0.882, 0.9338], ["O", 0.1691, 0.6269, 0.6703], ["O", 0.0392, 0.1572, 0.681], ["O", 0.3105, 0.3833, 0.8598], ["N", 0.5689, 0.7985, 0.6009], ["O", 0.7529, 0.6289, 0.8986], ["O", 0.3156, 0.4069, 0.4647], ["O", 0.4468, 0.4021, 0.9856], ["Si", 0.5662, 0.9369, 0.7545], ["O", 0.6491, 0.1203, 0.4751], ["N", 0.2412, 0.1013, 0.6547], ["O", 0.42, 0.6488, 0.8735], ["O", 0.6119, 0.3425, 0.8421], ["N", 0.8986, 0.3332, 0.4814], ["O", 0.6428, 0.3792, 0.7666], ["Si", 0.2847, 0.6104, 0.6439], ["O", 0.4943, 0.6108, 0.7432], ["O", 0.3086, 0.9437, 0.7517], ["Zr", 0.1811, 0.2356, 0.6921], ["O", 0.6849, 0.0615, 0.6322], ["N", 0.0476, 0.401, 0.8124], ["Zr", 0.0202, 0.4746, 0.75], ["O", 0.9897, 0.623, 0.7235], ["O", 0.0236, 0.8323, 0.6479], ["Si", 0.2142, 0.4644, 0.4898], ["O", 0.4376, 0.9209, 0.6522], ["N", 0.9315, 0.5368, 0.5227], ["O", 0.8154, 0.1046, 0.7059], ["O", 0.0212, 0.2097, 0.537], ["O", 0.207, 0.9012, 0.6807], ["O", 0.0614, 0.3156, 0.7293], ["O", 0.6251, 0.3091, 0.6307], ["O", 0.1905, 0.681, 0.8913], ["N", 0.9247, 0.1432, 0.8476], ["Zr", 0.1592, 0.8557, 0.547], ["O", 0.1437, 0.7003, 0.9737], ["Zr", 0.8047, 0.4266, 0.5322], ["O", 0.9751, 0.5797, 0.8578], ["O", 0.5775, 0.6192, 0.47], ["O", 0.2468, 0.5702, 0.8297], ["O", 0.0199, 0.9592, 0.7122], ["O", 0.3756, 0.0261, 0.491], ["O", 0.6426, 0.8759, 0.6706], ["N", 0.3543, 0.581, 0.6867], ["Zr", 0.3189, 0.2206, 0.8669], ["Zr", 0.1826, 0.9743, 0.8441], ["Zr", 0.6553, 0.0558, 0.6913], ["Zr", 0.0367, 0.1127, 0.909], ["Zr", 0.8791, 0.7021, 0.8743], ["O", 0.2557, 0.2945, 0.5871], ["Zr", 0.5012, 0.3156, 0.7483], ["O", 0.3392, 0.1666, 0.9225], ["O", 0.9231, 0.1779, 0.7713], ["N", 0.3499, 0.5396, 0.9364], ["N", 0.2084, 0.7364, 0.7352], ["Si", 0.6977, 0.5749, 0.9373], ["O", 0.2789, 0.9055, 0.9575], ["O", 0.5414, 0.1607, 0.9593], ["O", 0.4619, 0.9873, 0.9227], ["O", 0.7407, 0.6164, 0.7519], ["O", 0.9014, 0.0117, 0.9181], ["O", 0.1929, 0.3564, 0.6557], ["O", 0.2536, 0.5083, 0.5313], ["O", 0.9722, 0.8192, 0.7636], ["Zr", 0.0945, 0.0029, 0.6578], ["N", 0.1128, 0.9698, 0.8996], ["Si", 0.468, 0.4549, 0.9436], ["O", 0.8775, 0.0581, 0.5004], ["Si", 0.594, 0.8454, 0.558], ["Si", 0.9406, 0.8102, 0.6102], ["O", 0.6892, 0.952, 0.56], ["O", 0.085, 0.4421, 0.5942], ["O", 0.0813, 0.9652, 0.5113], ["O", 0.6415, 0.7501, 0.5263], ["O", 0.7343, 0.2564, 0.5414], ["Si", 0.5291, 0.2755, 0.6615], ["N", 0.8169, 0.8732, 0.6232], ["N", 0.453, 0.7673, 0.9424], ["O", 0.4967, 0.9068, 0.5336], ["Zr", 0.7668, 0.2605, 0.6067], ["Zr", 0.0531, 0.7763, 0.7104], ["Si", 0.3958, 0.9949, 0.5367], ["O", 0.8131, 0.3251, 0.8102], ["O", 0.5075, 0.7186, 0.6722], ["Zr", 0.2519, 0.4308, 0.7962], ["Si", 0.9032, 0.8205, 0.8037], ["N", 0.2659, 0.7637, 0.5138], ["O", 0.6752, 0.0123, 0.8653], ["O", 0.9129, 0.2674, 0.9425], ["Zr", 0.577, 0.0987, 0.8265], ["O", 0.8303, 0.4021, 0.5876], ["Zr", 0.3252, 0.1087, 0.7797], ["Si", 0.2355, 0.6083, 0.7151], ["O", 0.7157, 0.2827, 0.9045], ["O", 0.1335, 0.6897, 0.5675], ["Si", 0.5898, 0.6254, 0.5194]]}, "structure_after_r2scan": {"lattice_angstrom": [[12.219, 0.0, 0.0], [0.0, 12.219, 0.0], [0.0, 0.0, 33.977]], "sites_fractional": [["In", 0.0193, 0.0123, 0.4571], ["In", 0.2269, 0.2626, 0.4353], ["In", 0.9798, 0.4949, 0.4631], ["In", 0.2368, 0.7227, 0.4596], ["In", 0.5089, 0.0393, 0.452], ["In", 0.778, 0.2378, 0.4472], ["In", 0.4711, 0.4863, 0.4429], ["In", 0.6992, 0.7229, 0.4464], ["As", 0.0948, 0.3925, 0.3985], ["As", 0.371, 0.133, 0.4026], ["As", 0.1254, 0.8656, 0.4122], ["As", 0.3615, 0.6296, 0.4033], ["As", 0.6259, 0.3641, 0.4097], ["As", 0.8842, 0.1052, 0.4016], ["As", 0.6078, 0.8833, 0.408], ["As", 0.8668, 0.6233, 0.4119], ["In", 0.9947, 0.2439, 0.358], ["In", 0.2447, 0.9922, 0.3618], ["In", 0.9975, 0.7496, 0.3629], ["In", 0.2436, 0.497, 0.3587], ["In", 0.502, 0.252, 0.3587], ["In", 0.7452, 0.9937, 0.36], ["In", 0.4957, 0.7488, 0.3598], ["In", 0.7473, 0.4972, 0.3621], ["As", 0.125, 0.125, 0.3147], ["As", 0.375, 0.375, 0.3147], ["As", 0.125, 0.625, 0.3147], ["As", 0.375, 0.875, 0.3147], ["As", 0.625, 0.125, 0.3147], ["As", 0.875, 0.375, 0.3147], ["As", 0.625, 0.625, 0.3147], ["As", 0.875, 0.875, 0.3147], ["In", 0.0, 0.0, 0.2697], ["In", 0.25, 0.25, 0.2697], ["In", 0.0, 0.5, 0.2697], ["In", 0.25, 0.75, 0.2697], ["In", 0.5, 0.0, 0.2697], ["In", 0.75, 0.25, 0.2697], ["In", 0.5, 0.5, 0.2697], ["In", 0.75, 0.75, 0.2697], ["As", 0.125, 0.375, 0.2248], ["As", 0.375, 0.125, 0.2248], ["As", 0.125, 0.875, 0.2248], ["As", 0.375, 0.625, 0.2248], ["As", 0.625, 0.375, 0.2248], ["As", 0.875, 0.125, 0.2248], ["As", 0.625, 0.875, 0.2248], ["As", 0.875, 0.625, 0.2248], ["In", 0.0, 0.25, 0.1798], ["In", 0.25, 0.0, 0.1798], ["In", 0.0, 0.75, 0.1798], ["In", 0.25, 0.5, 0.1798], ["In", 0.5, 0.25, 0.1798], ["In", 0.75, 0.0, 0.1798], ["In", 0.5, 0.75, 0.1798], ["In", 0.75, 0.5, 0.1798], ["As", 0.125, 0.125, 0.1349], ["As", 0.375, 0.375, 0.1349], ["As", 0.125, 0.625, 0.1349], ["As", 0.375, 0.875, 0.1349], ["As", 0.625, 0.125, 0.1349], ["As", 0.875, 0.375, 0.1349], ["As", 0.625, 0.625, 0.1349], ["As", 0.875, 0.875, 0.1349], ["In", 0.0041, 0.9994, 0.0903], ["In", 0.2453, 0.257, 0.0861], ["In", 0.0145, 0.4881, 0.0892], ["In", 0.255, 0.7519, 0.0874], ["In", 0.4942, 0.0018, 0.0887], ["In", 0.7556, 0.2453, 0.092], ["In", 0.4985, 0.4985, 0.0881], ["In", 0.7517, 0.7473, 0.0894], ["As", 0.137, 0.3905, 0.0326], ["As", 0.3631, 0.1218, 0.0416], ["As", 0.13, 0.885, 0.0439], ["As", 0.3963, 0.6421, 0.0421], ["As", 0.6333, 0.3668, 0.0488], ["As", 0.8874, 0.1352, 0.045], ["As", 0.6227, 0.8752, 0.0444], ["As", 0.8917, 0.6209, 0.05], ["In", 0.0089, 0.2472, 0.9927], ["In", 0.2213, 0.0261, 0.9913], ["In", 0.9999, 0.7527, 0.0035], ["In", 0.2585, 0.5642, 0.9899], ["In", 0.5056, 0.2446, 0.0049], ["In", 0.7893, 0.9706, 0.0129], ["In", 0.5606, 0.7261, 0.9916], ["In", 0.7624, 0.4976, 0.0085], ["Si", 0.5046, 0.5792, 0.6939], ["Si", 0.533, 0.7971, 0.6418], ["N", 0.2113, 0.8243, 0.8089], ["O", 0.1039, 0.9997, 0.5938], ["O", 0.5052, 0.9977, 0.7158], ["O", 0.9857, 0.8487, 0.5668], ["O", 0.1068, 0.4197, 0.8905], ["Zr", 0.7438, 0.0808, 0.5241], ["O", 0.7741, 0.6583, 0.6659], ["Zr", 0.88, 0.9491, 0.737], ["Si", 0.7033, 0.3797, 0.8093], ["N", 0.3893, 0.7265, 0.7877], ["O", 0.2491, 0.2416, 0.7997], ["Zr", 0.7681, 0.5267, 0.7011], ["O", 0.0861, 0.1759, 0.463], ["O", 0.1543, 0.5577, 0.466], ["N", 0.1965, 0.4828, 0.7437], ["Si", 0.3874, 0.8696, 0.9257], ["Si", 0.4522, 0.6324, 0.9181], ["N", 0.8853, 0.8688, 0.9803], ["Zr", 0.3079, 0.7125, 0.8408], ["O", 0.5078, 0.3481, 0.9117], ["Zr", 0.2427, 0.5007, 0.8849], ["Zr", 0.9941, 0.0434, 0.5535], ["O", 0.8274, 0.8355, 0.7015], ["O", 0.4549, 0.0929, 0.5596], ["Si", 0.8285, 0.3436, 0.9197], ["O", 0.475, 0.5958, 0.5338], ["O", 0.1385, 0.0545, 0.793], ["N", 0.8266, 0.7038, 0.8159], ["O", 0.6119, 0.497, 0.6874], ["O", 0.1012, 0.124, 0.9625], ["O", 0.5092, 0.9625, 0.793], ["Si", 0.7287, 0.6228, 0.797], ["Si", 0.513, 0.6962, 0.7706], ["Zr", 0.3371, 0.1259, 0.6011], ["Zr", 0.3237, 0.6399, 0.5555], ["Si", 0.7672, 0.9648, 0.6008], ["Si", 0.7644, 0.7897, 0.6632], ["O", 0.3036, 0.1302, 0.7239], ["O", 0.3024, 0.9599, 0.5627], ["O", 0.8498, 0.9218, 0.7966], ["O", 0.972, 0.83, 0.8442], ["Zr", 0.8292, 0.9726, 0.8564], ["O", 0.2954, 0.4816, 0.6126], ["O", 0.6116, 0.1906, 0.6957], ["Zr", 0.3412, 0.9708, 0.6867], ["Zr", 0.9199, 0.2275, 0.7061], ["Zr", 0.0797, 0.2029, 0.8066], ["N", 0.5576, 0.5477, 0.9311], ["O", 0.1264, 0.3588, 0.4946], ["O", 0.6834, 0.5136, 0.5269], ["O", 0.8836, 0.3989, 0.7164], ["Si", 0.5967, 0.2826, 0.885], ["O", 0.6882, 0.9636, 0.744], ["O", 0.5533, 0.7977, 0.7432], ["N", 0.7022, 0.6401, 0.9794], ["O", 0.4615, 0.3232, 0.6873], ["N", 0.8428, 0.0689, 0.5809], ["N", 0.5243, 0.1622, 0.8773], ["O", 0.333, 0.6809, 0.6134], ["O", 0.3284, 0.0521, 0.8363], ["O", 0.9355, 0.6558, 0.6016], ["O", 0.4106, 0.4033, 0.7711], ["Si", 0.0054, 0.435, 0.8579], ["Si", 0.4713, 0.108, 0.921], ["O", 0.6073, 0.6746, 0.8033], ["Si", 0.0284, 0.2622, 0.495], ["O", 0.3153, 0.8423, 0.8855], ["Si", 0.2825, 0.7963, 0.7661], ["O", 0.735, 0.1213, 0.8056], ["O", 0.4563, 0.1506, 0.6406], ["N", 0.4844, 0.1768, 0.783], ["O", 0.1489, 0.1777, 0.8653], ["O", 0.8054, 0.8374, 0.8976], ["O", 0.8993, 0.3809, 0.8808], ["O", 0.8536, 0.2474, 0.6539], ["Si", 0.8499, 0.1842, 0.8107], ["O", 0.7317, 0.505, 0.8192], ["N", 0.7754, 0.4474, 0.948], ["Zr", 0.1588, 0.7975, 0.9219], ["O", 0.9882, 0.7771, 0.9222], ["Si", 0.213, 0.3744, 0.611], ["Zr", 0.0378, 0.5618, 0.5715], ["Si", 0.8932, 0.8735, 0.9315], ["O", 0.1804, 0.6023, 0.669], ["O", 0.0439, 0.1355, 0.6791], ["O", 0.3175, 0.3689, 0.8588], ["N", 0.5633, 0.7787, 0.5954], ["O", 0.7564, 0.6181, 0.898], ["O", 0.3199, 0.4031, 0.4661], ["O", 0.446, 0.3907, 0.9844], ["Si", 0.5624, 0.9252, 0.7511], ["O", 0.6568, 0.1103, 0.4738], ["N", 0.2438, 0.0786, 0.6516], ["O", 0.4276, 0.6375, 0.872], ["O", 0.6133, 0.3335, 0.841], ["N", 0.905, 0.324, 0.481], ["O", 0.6562, 0.3653, 0.7651], ["Si", 0.2972, 0.5854, 0.6436], ["O", 0.5131, 0.5942, 0.7411], ["O", 0.322, 0.9155, 0.7469], ["Zr", 0.1885, 0.2103, 0.6915], ["O", 0.6917, 0.0383, 0.6305], ["N", 0.0493, 0.388, 0.811], ["Zr", 0.0312, 0.4535, 0.749], ["O", 0.0002, 0.602, 0.7217], ["O", 0.0286, 0.8105, 0.6445], ["Si", 0.2169, 0.4596, 0.4905], ["O", 0.4357, 0.8838, 0.6514], ["N", 0.945, 0.5196, 0.5238], ["O", 0.8232, 0.0816, 0.7058], ["O", 0.0233, 0.1991, 0.5367], ["O", 0.2074, 0.8787, 0.6787], ["O", 0.0725, 0.2875, 0.7313], ["O", 0.6219, 0.2828, 0.6262], ["O", 0.195, 0.6673, 0.8901], ["N", 0.9325, 0.1275, 0.8465], ["Zr", 0.1645, 0.8541, 0.551], ["O", 0.1451, 0.6936, 0.9723], ["Zr", 0.815, 0.4136, 0.5328], ["O", 0.9833, 0.5662, 0.8589], ["O", 0.5854, 0.6064, 0.4677], ["O", 0.2515, 0.5543, 0.8283], ["O", 0.0211, 0.9336, 0.7084], ["O", 0.3807, 0.0221, 0.4898], ["O", 0.6438, 0.8515, 0.6664], ["N", 0.3662, 0.5597, 0.6868], ["Zr", 0.3159, 0.2055, 0.863], ["Zr", 0.1832, 0.9605, 0.8391], ["Zr", 0.6635, 0.0385, 0.6892], ["Zr", 0.039, 0.1006, 0.9045], ["Zr", 0.8849, 0.6874, 0.8739], ["O", 0.2709, 0.2705, 0.5885], ["Zr", 0.5144, 0.3051, 0.7452], ["O", 0.3434, 0.1523, 0.919], ["O", 0.9267, 0.1716, 0.7706], ["N", 0.3524, 0.5281, 0.9347], ["N", 0.2153, 0.7129, 0.7336], ["Si", 0.6996, 0.5647, 0.9364], ["O", 0.2812, 0.8954, 0.9555], ["O", 0.541, 0.1445, 0.9587], ["O", 0.4661, 0.9738, 0.9206], ["O", 0.7527, 0.5996, 0.7504], ["O", 0.9031, 0.0016, 0.9151], ["O", 0.1975, 0.3345, 0.6562], ["O", 0.2499, 0.5061, 0.5325], ["O", 0.9801, 0.7978, 0.7612], ["Zr", 0.0982, 0.9795, 0.6551], ["N", 0.1168, 0.9583, 0.8962], ["Si", 0.47, 0.4429, 0.9423], ["O", 0.8844, 0.0393, 0.5001], ["Si", 0.5985, 0.8307, 0.5543], ["Si", 0.9456, 0.7872, 0.6071], ["O", 0.6967, 0.9317, 0.5583], ["O", 0.0997, 0.4215, 0.5934], ["O", 0.091, 0.9544, 0.5116], ["O", 0.6476, 0.7362, 0.5221], ["O", 0.7452, 0.2368, 0.5394], ["Si", 0.5346, 0.245, 0.6597], ["N", 0.821, 0.8478, 0.6209], ["N", 0.4534, 0.7549, 0.9416], ["O", 0.5076, 0.8976, 0.5282], ["Zr", 0.7697, 0.2399, 0.6057], ["Zr", 0.0638, 0.7527, 0.7078], ["Si", 0.4098, 0.9888, 0.5346], ["O", 0.8164, 0.3121, 0.8129], ["O", 0.5269, 0.6833, 0.6661], ["Zr", 0.2681, 0.414, 0.7943], ["Si", 0.915, 0.8017, 0.8021], ["N", 0.2776, 0.7644, 0.5164], ["O", 0.6745, 0.9834, 0.8596], ["O", 0.9125, 0.2582, 0.9426], ["Zr", 0.5858, 0.0853, 0.825], ["O", 0.8316, 0.3833, 0.5879], ["Zr", 0.3561, 0.0769, 0.7762], ["Si", 0.2451, 0.585, 0.714], ["O", 0.7193, 0.2738, 0.9036], ["O", 0.1461, 0.686, 0.5688], ["Si", 0.5967, 0.6091, 0.5169]]}, "definitions": "The barrier for holes is the channel's valence edge less the insulator's, and that for electrons is the insulator's conduction edge less the channel's. By our own rule, the glass's valence edge passes over one filled level for every 20 anions, which in oxides usually puts it 0.2 to 0.7 eV under the highest, and with nitrogen can put it further. Its conduction edge passes over up to as many empty levels that are spread over fewer than ten atoms.", "run_times": ["r²SCAN and HSE06 on the channel's crystal in our DFT code (8 atoms): 52 s on 16 vCPUs (AMD EPYC).", "melt, quench and vibrations of the glass with PET-MAD, 6 runs (107 atoms): 1,983 to 2,077 s each on 4 vCPUs (AMD EPYC).", "r²SCAN relaxation of the glass in our DFT code, 6 runs (107 atoms): 164 to 730 s each on 16 vCPUs (AMD EPYC, Intel Xeon).", "levels of the glass in our DFT code, once with HSE06 and twice with dielectric-dependent PBE0, 6 runs (107 atoms): 337 to 569 s each on 16 vCPUs (Intel Xeon).", "melt and quench of the insulator on the channel with PET-MAD, 10 runs (268 atoms): 1,039 to 1,784 s each on 16 vCPUs (AMD EPYC).", "r²SCAN relaxation of the stack in our DFT code, 10 runs (268 atoms): 367 to 1,084 s each on 16 vCPUs (AMD EPYC, Intel Xeon)."]}